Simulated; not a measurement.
{"formula": "Ti5Pd6Al", "space_group": "Immm", "property": "magnetic ground state among collinear orders", "method": {"name": "r²SCAN", "program": "dft", "known_error": "On metals with no moment on V to Ni or in an f shell in our tests, it told rightly whether a magnet has a net moment or is an antiferromagnet in 4 of 7, gave moments to 7 of 18 that have no magnetic order, and made weak magnets' moments several times too large. Its competing phases and elements may have used any of our builds. Put on one zero, their energies agreed within 0.13 meV per atom in nine of ten, but about one magnetic run in fifty ended in another state."}, "notes": ["The moments are spins alone, and a site's is that within a sphere whose radius is about 0.4 of its atom's shortest bond.", "A label such as Ti1 counts that element's sites, in the structure's order.", "The polarisation is averaged over about 0.1 eV.", "r²SCAN can give a metal moments that are too large, or that the real one lacks, and can choose the wrong order."], "caution": "Some of these results are doubtful; see the notes after them.", "structure": {"cell": {"a": 4.132, "b": 7.266, "c": 12.234}, "sites": [["Ti", "2a", 0, 0, 0], ["Ti", "4i", 0, 0, 0.3175], ["Ti", "4j", 0.5, 0, 0.1516], ["Pd", "4h", 0, 0.2186, 0.5], ["Pd", "8l", 0, 0.2665, 0.1667], ["Al", "2d", 0.5, 0, 0.5]], "relaxed_in": "r²SCAN", "starting_structure": "a calculated one from the Alexandria database"}, "values": {"magnetic_order": "ferromagnetic", "kind_of_order_is_decided_in_this_method": false, "net_moment_μB_per_formula_unit": 4.32, "magnetisation_T": 0.27, "site_moments_μB": {"Ti1": 0.7, "Ti2": 0.43, "Ti3": 0.84, "Pd1": 0.07, "Pd2": 0.06}, "spin_polarisation_at_fermi_level_percent": 34, "list_of_orders": [{"order": "spins opposed in none of the Ti1–Ti3 pairs at 2.77 Å, all of the Ti2–Ti3 pairs at 3.67 Å, none of the Ti3–Ti3 pairs at 3.71 Å and none at 4.12 Å", "energy_meV_per_magnetic_atom": -0.1}, {"order": "parallel spins", "energy_meV_per_magnetic_atom": 0}, {"order": "spins opposed in none of the Ti1–Ti3 pairs at 2.77 Å, half of the Ti2–Ti3 pairs at 3.67 Å, none of the Ti3–Ti3 pairs at 3.71 Å and none at 4.12 Å", "energy_meV_per_magnetic_atom": 1.2}, {"order": "spins opposed in all of the Ti1–Ti3 pairs at 2.77 Å, none of the Ti2–Ti3 pairs at 3.67 Å, none of the Ti3–Ti3 pairs at 3.71 Å and none at 4.12 Å (0.5 μB on Ti)", "energy_meV_per_magnetic_atom": 25}]}, "ground_state": {"method": "r²SCAN", "program": "dft", "energy_above_hull_meV_per_atom": 13}, "notes_on_the_results": {"notes": ["By their coarse meshes of k-points, the list's energies can be several meV off.", "The magnetic order is undecided, since the lowest states are too close to rank with confidence. One of them has opposed spins and no net moment, and the values are for another.", "No state is clearly lower than this one, of those found from 28 collinear starts. The list's distances and energies, per Ti, are from rougher runs with fewer k-points, on the structure relaxed from parallel spins. With the two compared states relaxed and with the full k-points, the best other state lies 0.2 meV per Ti lower. That is so slight that parallel spins are shown by convention. The list leaves out further states, from +4.9 up."]}}